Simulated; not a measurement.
{"formula": "MgRuZn", "space_group": "Imma", "property": "relaxed structure and formation energy", "method": {"name": "r²SCAN", "program": "dft", "known_error": "On alloys and other crystals with few anions or none in our tests, it missed measured formation enthalpies by 0.05 eV per atom and volumes by 1.5% on average. Its competing phases and elements may have used any of our builds. Put on one zero, their energies agreed within 0.13 meV per atom in nine of ten, but about one magnetic run in fifty ended in another state."}, "notes": ["A learned potential took the relaxation's first steps, and DFT finished it. No distortion of lower symmetry was looked for, except any that an order of spins or orbitals brings, so the crystal may be unstable against one.", "The hull is built from a list of measured and predicted phases of these elements, in the same method. Most of those were relaxed by a learned potential and then loosely by DFT, which in a few left the potential's cell as it was.", "In our tests the cohesive energies of 22 transition metals missed by 0.4 eV per atom on average, and a compound carries its elements' errors in proportion.", "The states at the Fermi level are averaged over about 0.1 eV.", "The formation energy is relative to hcp Mg, hcp Ru and hcp Zn.", "Our list of phases has no other structure of this formula, so none was compared."], "structure": {"cell": {"a": 5.05, "b": 5.042, "c": 7.392}, "sites": [["Mg", "4e", 0, 0.25, 0.6339], ["Ru", "4a", 0, 0, 0], ["Zn", "4c", 0.25, 0.25, 0.25]], "relaxed_in": "r²SCAN", "before_relaxation": {"source": "a calculated one from the Alexandria database", "space_group": "Imma", "cell": {"a": 5.089, "b": 5.113, "c": 7.44}, "sites": [["Mg", "4e", 0, 0.25, 0.6338], ["Ru", "4a", 0, 0, 0], ["Zn", "4c", 0.25, 0.25, 0.25]]}}, "values": {"formation_energy_eV_per_atom": -0.129, "energy_above_hull_meV_per_atom": 55, "cohesive_energy_eV_per_atom": 3.29, "band_gap_eV": 0.0, "states_at_fermi_level_per_eV_per_atom": 0.43, "unenhanced_sommerfeld_coefficient_mJ_per_K2_per_mol_of_atoms": 1.02, "density_g_per_cm3": 6.73, "volume_Å3_per_atom": 15.68, "magnetic_order": "none", "dimensions_of_bonding": 3, "is_polar": false, "nearest_neighbours_Å": {"Ru–Ru": 2.52, "Zn–Zn": 2.52, "Mg–Zn": 2.95}, "neighbours": {"Mg": "6 Zn (4 at 2.95 and 2 at 3.11 Å), 6 Ru at 2.99 Å and 4 Mg (2 at 3.05 and 2 at 3.21 Å)", "Ru": "2 Ru at 2.52 Å, 4 Zn at 2.57 Å and 6 Mg at 2.99 Å [icosahedron]", "Zn": "2 Zn at 2.52 Å, 4 Ru at 2.57 Å and 6 Mg (4 at 2.95 and 2 at 3.11 Å) [icosahedron]"}, "lowest_mixture_of_other_formulas": [{"formula": "Mg2RuZn3", "space_group": "R-3m", "share_of_atoms": 0.667, "formation_energy_eV_per_atom": -0.238, "structure_is_from": "Alexandria"}, {"formula": "Mg3Ru2", "space_group": "P4_132", "share_of_atoms": 0.185, "formation_energy_eV_per_atom": -0.138, "structure_is_from": "the Materials Project"}, {"formula": "Ru", "share_of_atoms": 0.148}], "energy_above_that_mixture_meV_per_atom": 55}, "notes_on_the_results": {"notes": ["No lower state came from starting with parallel or opposed spins."]}, "run_times": {"relaxation_and_ground_state": ["The learned potential PET-MAD, first guess at the structure, which DFT may not use (6 atoms): 12 s on 4 vCPUs (Intel Xeon).", "r²SCAN single point, 10 runs: from 6 s (6 atoms, 7×7×7 k-mesh, light settings) to 18 s (12 atoms, 192 k-points, spin-polarised, light settings) on 4 vCPUs (AMD EPYC), summing to 2.0 min.", "r²SCAN single point, 2 runs (12 atoms, 192 k-points, spin-polarised, light settings): 9 to 12 s each on 16 vCPUs (AMD EPYC).", "r²SCAN relaxation (6 atoms, 432 k-points, 5 steps): 16 s on 4 vCPUs (AMD EPYC).", "r²SCAN single point with band energies (6 atoms, 480 k-points, bands at 371 k-points): 10 s on 16 vCPUs (AMD EPYC).", "Together these used 18 vCPU-minutes."]}}